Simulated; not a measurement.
{"formula": "In3O4", "space_group": "Fd-3m", "property": "band gap", "method": {"name": "HSE06, without phonons or spin–orbit coupling, but for the values that name the coupling", "program": "dft", "known_error": "In our tests HSE06 closed several narrow gaps, of up to 0.3 eV, and an optical one of 0.75 eV. A zero can also be false where the real crystal has a lower symmetry."}, "notes": ["The calculation keeps the crystal's symmetry, so it could miss a gap that needs orbitals or charges to order, or atoms to pair."], "values": {"band_gap_eV": 0.0, "band_gap_with_spin_orbit_eV": 0.0}, "structure": {"origin_choice": 2, "cell": {"a": 9.265}, "sites": [["In", "8a", 0.125, 0.125, 0.125], ["In", "16d", 0.5, 0.5, 0.5], ["O", "32e", 0.2618, 0.2618, 0.2618]], "relaxed_in": "r²SCAN", "starting_structure": "a calculated one from the Alexandria database"}, "ground_state": {"method": "r²SCAN", "program": "dft", "energy_above_hull_meV_per_atom": 117, "band_gap_eV": 0.0, "magnetic_order": "none"}, "notes_on_the_results": {"notes": ["When HSE06 is made self-consistent with spin–orbit coupling, there is still no gap."]}, "run_times": {"this_property": ["HSE06 single point (14 atoms, 4×4×4 k-mesh): 13 s on 16 vCPUs (Intel Xeon).", "r²SCAN+SOC single point with band energies (14 atoms, 5×5×5 k-mesh, with a search for the band edges over many further k-points): 8 s on 16 vCPUs (AMD EPYC).", "HSE06+SOC single point (14 atoms, 4×4×4 k-mesh): 95 s on 16 vCPUs (AMD EPYC).", "Together these used 31 vCPU-minutes."]}}